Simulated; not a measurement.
{"formula": "CdSe", "space_group": "F-43m", "property": "relaxed structure and ground state", "method": {"name": "vdW-DF3-opt2", "program": "VASP 6.6.1", "in_general": "The crystal is relaxed with density functional theory in VASP, a plane-wave PAW code, using vdW-DF3-opt2, a nonlocal van der Waals functional, with spin. DFT starts from a learned potential's guess (PET-MAD or PET-OMat) where that lies near the starting structure, and from the starting structure too where the guess goes far. A few collinear magnetic orders are tried wherever a moment survives, and the relaxation keeps the starting symmetry unless such an order lowers it. All this is at 0 K, for perfectly ordered crystals, without zero-point energy, spin–orbit coupling or a Hubbard U. VASP gives the energies, forces and stresses, and our own optimiser moves the atoms and the cell, with the stress corrected for the finite cutoff."}, "values": {"volume_Å3_per_atom": 28.82, "density_g_per_cm3": 5.51, "formation_energy_eV_per_atom": -0.561, "band_gap_eV": 0.37, "least_direct_gap_eV": 0.37, "magnetic_order": "none"}, "structure": {"cell": {"a": 6.132}, "sites": [["Cd", "4a", 0, 0, 0], ["Se", "4c", 0.25, 0.25, 0.25]], "relaxed_in": "vdW-DF3-opt2", "starting_structure": "a calculated one from the Materials Project", "before_relaxation": {"space_group": "F-43m", "cell": {"a": 6.141}, "sites": [["Cd", "4a", 0, 0, 0], ["Se", "4c", 0.25, 0.25, 0.25]]}}, "notes_on_the_results": {"notes": ["Relaxed CdSe: space group F-43m, 2 atoms in the primitive cell, 28.82 Å³ per atom, 5.51 g/cm³", "Neighbours: Cd has 4 Se at 2.66 Å [CdSe₄ tetrahedron]. Se has 4 Cd at 2.66 Å.", "Formation energy: −0.561 eV per atom, from hcp Cd (space group P6_3/mmc) and trigonal Se (space group P3_121).", "Magnetism: no moments survive from a start with parallel spins.", "Band gap (vdW-DF3-opt2): 0.37 eV, direct, at Γ."]}, "run_times": {"this_calculation": ["VASP, vdW-DF3-opt2 single point, 3 runs (2 atoms): from 12 s (7×7×7 k-mesh) to 19 s (5×5×5 k-mesh, spin-polarised, light settings) on 16 vCPUs, summing to 44 s.", "The learned potential PET-OMat, finite-difference Hessian to precondition DFT's relaxation (2 atoms): 9 s on 4 vCPUs (Intel Xeon).", "VASP, vdW-DF3-opt2 relaxation (2 atoms, 6×6×6 k-mesh, 3 steps): 27 s on 16 vCPUs (AMD EPYC).", "VASP, vdW-DF3-opt2 single point with band energies (2 atoms, 7×7×7 k-mesh, bands at 76 k-points): 25 s on 16 vCPUs (Intel Xeon).", "Together these used 26 vCPU-minutes."]}}